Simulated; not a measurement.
{"formula": "K6HgSe4", "space_group": "P6_3mc", "property": "infrared spectrum", "method": {"name": "r²SCAN+rVV10, from the harmonic vibrations at Γ and the Born charges, with the response to a field in r²SCAN", "program": "dft", "known_error": "In our tests of r²SCAN on 200 measured infrared and Raman lines of 41 crystals, half of the frequencies were within 1.6% and nine in ten within 7%, soft ones worst, but no intensity was compared with a measurement."}, "notes": ["By symmetry, the optical modes are 11E2, seen in Raman spectra alone; 7A1 + 10E1, seen in both Raman and infrared spectra; and 3A2 + 8B1 + 3B2, seen in neither.", "Only a few kinds of bond are examined in naming a mode's motion, so it may also stretch others.", "The lines are at their harmonic, transverse frequencies. Stability away from Γ wasn't calculated. Intensities are areas, averaged over directions and for a mole of the formula as it's written. A relative one has the largest as 100, and is null where symmetry forbids the line. Brackets give the direction of the field that is absorbed. Only the main shares of the kinetic energy are given.", "The values leave out spin–orbit coupling.", "The remaining notes are on the crystal's structure and ground state.", "The gap in r²SCAN+rVV10 is typically 20 to 30% too narrow, by our tests."], "values": {"infrared_active_lines": 17, "strongest_line_cm-1": 126, "its_intensity_km_per_mol": 312, "total_intensity_km_per_mol": 1203, "highest_polar_longitudinal_frequency_cm-1": 190, "lines": [{"frequency_cm-1": 41, "symmetry": "B1", "relative_intensity": null, "raman_active": false, "kinetic_energy": "Hg 76%, Se 18%", "motion": "shifts HgSe₄ groups"}, {"frequency_cm-1": 42, "symmetry": "E2", "relative_intensity": null, "raman_active": true, "kinetic_energy": "Hg 48%, Se 34%, K 18%"}, {"frequency_cm-1": 48, "symmetry": "E2", "relative_intensity": null, "raman_active": true, "kinetic_energy": "Se 44%, K 33%, Hg 22%"}, {"frequency_cm-1": 55, "symmetry": "E1 (⊥ c)", "relative_intensity": 3, "raman_active": true, "kinetic_energy": "Hg 42%, K 33%, Se 25%", "motion": "bends HgSe₄ groups"}, {"frequency_cm-1": 58, "symmetry": "A1 (∥ c)", "relative_intensity": 0, "raman_active": true, "kinetic_energy": "Hg 60%, K 24%, Se 16%", "motion": "bends HgSe₄ groups"}, {"frequency_cm-1": 61, "symmetry": "E1 (⊥ c)", "relative_intensity": 1, "raman_active": true, "kinetic_energy": "Se 56%, K 44%"}, {"frequency_cm-1": 62, "symmetry": "A2", "relative_intensity": null, "raman_active": false, "kinetic_energy": "Se 78%, K 22%", "motion": "turns HgSe₄ groups"}, {"frequency_cm-1": 69, "symmetry": "E2", "relative_intensity": null, "raman_active": true, "kinetic_energy": "K 53%, Se 46%"}, {"frequency_cm-1": 72, "symmetry": "B2", "relative_intensity": null, "raman_active": false, "kinetic_energy": "Se 85%, K 15%", "motion": "turns HgSe₄ groups"}, {"frequency_cm-1": 81, "symmetry": "E2", "relative_intensity": null, "raman_active": true, "kinetic_energy": "K 55%, Se 41%"}, {"frequency_cm-1": 83, "symmetry": "B1", "relative_intensity": null, "raman_active": false, "kinetic_energy": "Se 54%, K 39%"}, {"frequency_cm-1": 89, "symmetry": "E2", "relative_intensity": null, "raman_active": true, "kinetic_energy": "K 87%"}, {"frequency_cm-1": 89, "symmetry": "E1 (⊥ c)", "relative_intensity": 0, "raman_active": true, "kinetic_energy": "Se 44%, K 43%"}, {"frequency_cm-1": 90, "symmetry": "B1", "relative_intensity": null, "raman_active": false, "kinetic_energy": "K 87%"}, {"frequency_cm-1": 96, "symmetry": "B2", "relative_intensity": null, "raman_active": false, "kinetic_energy": "K 100%"}, {"frequency_cm-1": 97, "symmetry": "A1 (∥ c)", "relative_intensity": 6, "raman_active": true, "kinetic_energy": "K 84%, Se 15%"}, {"frequency_cm-1": 99, "symmetry": "E1 (⊥ c)", "relative_intensity": 4, "raman_active": true, "kinetic_energy": "K 50%, Se 50%"}, {"frequency_cm-1": 99, "symmetry": "E2", "relative_intensity": null, "raman_active": true, "kinetic_energy": "K 91%"}, {"frequency_cm-1": 102, "symmetry": "A2", "relative_intensity": null, "raman_active": false, "kinetic_energy": "K 99%"}, {"frequency_cm-1": 104, "symmetry": "E1 (⊥ c)", "relative_intensity": 4, "raman_active": true, "kinetic_energy": "K 68%, Se 28%"}, {"frequency_cm-1": 105, "symmetry": "A1 (∥ c)", "relative_intensity": 14, "raman_active": true, "kinetic_energy": "K 86%"}, {"frequency_cm-1": 110, "symmetry": "A1 (∥ c)", "relative_intensity": 6, "raman_active": true, "kinetic_energy": "K 89%"}, {"frequency_cm-1": 111, "symmetry": "E1 (⊥ c)", "relative_intensity": 60, "raman_active": true, "kinetic_energy": "K 64%, Se 36%"}, {"frequency_cm-1": 120, "symmetry": "E2", "relative_intensity": null, "raman_active": true, "kinetic_energy": "K 53%, Se 47%"}, {"frequency_cm-1": 122, "symmetry": "E2", "relative_intensity": null, "raman_active": true, "kinetic_energy": "Se 56%, K 39%"}, {"frequency_cm-1": 123, "symmetry": "B1", "relative_intensity": null, "raman_active": false, "kinetic_energy": "K 60%, Se 36%"}, {"frequency_cm-1": 126, "symmetry": "A1 (∥ c)", "relative_intensity": 100, "raman_active": true, "kinetic_energy": "K 59%, Se 40%"}, {"frequency_cm-1": 128, "symmetry": "E1 (⊥ c)", "relative_intensity": 46, "raman_active": true, "kinetic_energy": "K 83%, Se 17%"}, {"frequency_cm-1": 129, "symmetry": "E1 (⊥ c)", "relative_intensity": 51, "raman_active": true, "kinetic_energy": "K 67%, Se 33%"}, {"frequency_cm-1": 131, "symmetry": "E2", "relative_intensity": null, "raman_active": true, "kinetic_energy": "Se 51%, K 31%, Hg 18%", "motion": "stretches Hg–Se antisymmetrically"}, {"frequency_cm-1": 131, "symmetry": "B1", "relative_intensity": null, "raman_active": false, "kinetic_energy": "K 73%, Se 27%"}, {"frequency_cm-1": 139, "symmetry": "E2", "relative_intensity": null, "raman_active": true, "kinetic_energy": "K 72%, Se 28%"}, {"frequency_cm-1": 140, "symmetry": "B1", "relative_intensity": null, "raman_active": false, "kinetic_energy": "K 59%, Se 40%"}, {"frequency_cm-1": 146, "symmetry": "B1", "relative_intensity": null, "raman_active": false, "kinetic_energy": "K 47%, Se 46%"}, {"frequency_cm-1": 147, "symmetry": "A1 (∥ c)", "relative_intensity": 6, "raman_active": true, "kinetic_energy": "Se 67%, K 23%", "motion": "stretches Hg–Se antisymmetrically"}, {"frequency_cm-1": 157, "symmetry": "E1 (⊥ c)", "relative_intensity": 15, "raman_active": true, "kinetic_energy": "Se 50%, K 37%", "motion": "stretches Hg–Se antisymmetrically"}, {"frequency_cm-1": 159, "symmetry": "A2", "relative_intensity": null, "raman_active": false, "kinetic_energy": "K 80%, Se 20%"}, {"frequency_cm-1": 161, "symmetry": "A1 (∥ c)", "relative_intensity": 1, "raman_active": true, "kinetic_energy": "Se 96%", "motion": "stretches Hg–Se symmetrically"}, {"frequency_cm-1": 166, "symmetry": "E2", "relative_intensity": null, "raman_active": true, "kinetic_energy": "K 68%, Se 31%"}, {"frequency_cm-1": 167, "symmetry": "B2", "relative_intensity": null, "raman_active": false, "kinetic_energy": "K 85%, Se 15%"}, {"frequency_cm-1": 168, "symmetry": "E1 (⊥ c)", "relative_intensity": 68, "raman_active": true, "kinetic_energy": "K 80%, Se 20%"}, {"frequency_cm-1": 169, "symmetry": "B1", "relative_intensity": null, "raman_active": false, "kinetic_energy": "Se 70%, K 30%", "motion": "stretches Hg–Se symmetrically"}]}, "structure": {"cell": {"a": 10.352, "c": 7.795}, "sites": [["K", "6c", 0.1495, 0.8505, 0], ["K", "6c", 0.4754, 0.5246, 0.3227], ["Hg", "2b", "1/3", "2/3", 0.6974], ["Se", "2b", "1/3", "2/3", 0.0481], ["Se", "6c", 0.1893, 0.8107, 0.5937]], "relaxed_in": "r²SCAN+rVV10", "starting_structure": "a calculated one from the Materials Project"}, "ground_state": {"method": "r²SCAN+rVV10", "program": "dft", "energy_above_hull_meV_per_atom": 0, "magnetic_order": "none"}, "notes_on_the_results": {"notes": ["The Born charges, as means over directions and each element's atoms, are 1.04 for K, 1.94 for Hg and −2.04 for Se. A line's dipole needn't follow from the mean Born charges, since their principal values run from 0.65 to 1.36 for K and from −2.68 to −1.64 for Se."]}, "run_times": {"this_property": ["r²SCAN+rVV10 finite-difference Γ-point phonons with their ground state (22 atoms, 36 k-points): 3.3 min on 16 vCPUs (AMD EPYC).", "r²SCAN DFPT permittivity and Born charges with their ground state (22 atoms, 36 k-points, further k-points of its own for the field's response): 56 s on 16 vCPUs (AMD EPYC).", "Together these used 68 vCPU-minutes."]}}